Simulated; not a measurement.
{"formula": "WMoS4", "space_group": "Amm2", "property": "point defect", "of": {"defect": "interstitial S"}, "method": {"name": "HSE06 supercell at one k-point, with the atoms held where r²SCAN+rVV10 left them after a search in PBEsol, and corrected for its size", "program": "VASP 6.6.1, with our DFT code for the band gap and the permittivities, and pydefect 0.10.1 for the correction", "known_error": "This sort of defect wasn't checked systematically, but donors' levels deeper than 0.1 eV were 0.3 eV from measured ones on average, and anion vacancies' 0.5 eV."}, "notes": ["Charges from 0 to −2 were calculated, in a supercell of 54 atoms whose images lie 9.5 Å apart. There, at one mean-value k-point, away from Γ, VASP relaxed ten defect structures with PBEsol, and then, with r²SCAN+rVV10, the best at each charge that the defect held. A relaxation stops, often at its first step in the second functional, once it is predicted to gain under 4 meV more in the first or 8 meV in the second, and that gain is counted. One that runs out of steps may have up to 50 meV left. The size correction (after Kumagai and Oba) uses a static permittivity of 5.3 to 14.0 by axis.", "Only its likeliest places were calculated, so a lower one may have been missed. Only the nearest neighbours are listed, so longer bonds may be left out.", "The remaining notes are on the crystal's structure and ground state.", "The gap in r²SCAN+rVV10 is typically 20 to 30% too narrow, by our tests."], "caution": "The crystal's structure or ground state is in some doubt; see the notes after the results.", "values": {"host_band_gap_eV": 1.53, "stable_charges": [0], "further_charges_may_be_stable": true, "transition_levels": []}, "structure": {"cell": {"a": 3.179, "b": 12.642, "c": 5.488}, "sites": [["W", "2a", 0, 0, 0], ["Mo", "2b", 0.5, 0, 0.4978], ["S", "4d", 0, 0.1233, 0.3319], ["S", "4e", 0.5, 0.1231, 0.8329]], "relaxed_in": "r²SCAN+rVV10", "starting_structure": "a calculated one from the Open Quantum Materials Database"}, "ground_state": {"method": "r²SCAN+rVV10", "program": "our DFT code", "energy_above_hull_meV_per_atom": 3, "magnetic_order": "none"}, "notes_on_the_results": {"notes": ["VASP then ran HSE06 on one of the defect's structures and on the perfect cell, with the atoms held. Those are the states that were stable in r²SCAN or might become so, and the hybrid hasn't tested any other charge. The valence-band top is the perfect cell's highest level, moved by r²SCAN's step from its k-point to the true top, and the gap of 1.5 eV is HSE06's by our DFT code. These values leave out spin–orbit coupling, which narrows the ground state's gap by 0.04 eV.", "The defect is neutral at every Fermi level, with no level found in the gap. No positive state was found to be stable in the gap. No negative state was found to be stable in the gap.", "Counting from the valence-band top, the study from r²SCAN+rVV10's energies, in the same gap, has no level in the gap.", "At a charge of 0, it has 2 S at 2.00 to 2.23 Å.", "No run was made at a positive charge, since the search stops where PBEsol shows no level of the defect's own for more holes, so such a state isn't ruled out.", "The remaining notes are on the crystal's structure and ground state.", "The crystal's relaxation moved far from the starting structure."]}, "run_times": {"this_property": ["Our DFT code, r²SCAN single point, 2 runs (6 atoms): 4 s (105 k-points) and 7 s (324 k-points) on 4 vCPUs (AMD EPYC).", "Our DFT code, r²SCAN single point with band energies, 4 runs (6 atoms): from 5 s (105 k-points, bands at 39 k-points) to 9 s (243 k-points, bands at 4 k-points) on 4 vCPUs (AMD EPYC), summing to 31 s.", "Our DFT code, HSE06 single point with band energies (6 atoms, 150 k-points, bands at 4 k-points): 50 s on 16 vCPUs (AMD EPYC).", "Our DFT code, r²SCAN DFPT Γ-point phonons, permittivity and Born charges with their ground state (6 atoms, 168 k-points, further k-points of its own for the field's response): 18 s on 16 vCPUs (AMD EPYC).", "pydefect, finite-size charge corrections, 7 runs: 2 to 3 s each on 4 vCPUs (AMD EPYC), summing to 19 s.", "Its runs, timed or not, include those on the perfect crystal, and the semilocal search for the defect's structures."]}}